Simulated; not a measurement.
{"formula": "Zn2Ge2AsP3", "space_group": "C2", "property": "point defect", "of": {"defect": "Er on Zn's site"}, "method": {"name": "HSE06 supercell at one k-point, with the atoms held where r²SCAN left them after a search in PBEsol, and corrected for its size, with the 4f electrons of Er held in the core, as many as Er³⁺ has", "program": "VASP 6.6.1, with our DFT code for the band gap and the permittivities, and pydefect 0.10.1 for the correction", "known_error": "This sort of defect wasn't checked systematically, but donors' levels deeper than 0.1 eV were 0.3 eV from measured ones on average, and anion vacancies' 0.5 eV; any level at which the 4f shell of Er gains or loses an electron is missing, and so is any charge that needs one."}, "notes": ["Charges from +1 to −3 were calculated, in a supercell of 48 atoms whose images lie 10.2 Å apart. There, at one mean-value k-point, away from Γ, VASP relaxed 21 defect structures with PBEsol, and then, with r²SCAN, the best at each charge that the defect held. A relaxation stops, often at its first step in the second functional, once it is predicted to gain under 4 meV more in the first or 8 meV in the second, and that gain is counted. One that runs out of steps may have up to 50 meV left. The size correction (after Kumagai and Oba) uses a static permittivity of 12.6 to 13.0 by axis.", "The 4f electrons of Er are held in the core, so any band edge, level or trapping that they would bring is left out.", "Only the nearest neighbours are listed, so longer bonds may be left out.", "The remaining notes are on the crystal's structure and ground state.", "The gap in r²SCAN is typically 20 to 30% too narrow, by our tests."], "caution": "Some of these results are doubtful; see the notes after them.", "structure": {"cell": {"a": 12.142, "b": 5.493, "c": 5.511, "beta": 116.76}, "sites": [["Zn", "4c", 0.1291, 0, 0.8699], ["Ge", "4c", 0.1263, 0.5134, 0.381], ["As", "2a", 0, 0.2564, 0], ["P", "2b", 0, 0.7553, 0.5], ["P", "4c", 0.2501, 0.2594, 0.7441]], "relaxed_in": "r²SCAN", "starting_structure": "a calculated one from the Open Quantum Materials Database"}, "values": {"host_band_gap_eV": 1.8, "stable_charges": [1, 0, -1], "transition_levels": [{"charges": "+1/0", "above_valence_band_eV": 1.64, "below_conduction_band_eV": 0.16}, {"charges": "0/-1", "above_valence_band_eV": 1.77, "below_conduction_band_eV": 0.03}]}, "ground_state": {"method": "r²SCAN", "program": "our DFT code", "energy_above_hull_meV_per_atom": 4, "magnetic_order": "none"}, "notes_on_the_results": {"notes": ["VASP then ran HSE06 on five of the defect's structures and on the perfect cell, with the atoms held. Those are the states that were stable in r²SCAN or might become so, and the hybrid hasn't tested any other charge. The valence-band top is the perfect cell's highest level, moved by r²SCAN's step from its k-point to the true top, and the gap of 1.8 eV is HSE06's by our DFT code.", "As the Fermi level rises through the gap, the defect's charge goes from +1 to 0, then −1. (+1/0) lies 1.64 eV above the valence-band top and 0.16 eV below the conduction-band bottom. (0/−1) lies 1.77 eV above the valence-band top and 0.03 eV below the conduction-band bottom.", "Counting from the valence-band top, the study from r²SCAN's energies, in the same gap, has (+1/0) at 1.56 eV; (0/−1) at 1.79 eV.", "At a charge of +1, it has 3 P at 2.61 Å and 1 As at 2.72 Å, where Zn had 3 P at 2.36 Å and 1 As at 2.44 Å. At a charge of 0, with one unpaired electron and 49% of the atoms' spin on one Er, it has 3 P at 2.58 to 2.61 Å and 1 As at 2.66 Å, where Zn had 3 P at 2.36 Å and 1 As at 2.44 Å, and lies 0.3 Å off the site. At a charge of −1, it has 3 P at 2.57 to 2.78 Å, 1 As at 2.75 Å and 1 Ge at 2.95 Å, where Zn had 3 P at 2.36 Å and 1 As at 2.44 Å, and lies 0.8 Å off the site, and one P atom has moved 0.9 Å away from the defect's site.", "The charge 0 is stable by only 0.07 eV, which is within this method's error, so it may not be stable at all. The level (0/−1) lies so near the conduction-band bottom that the charge −1 may not be stable."]}, "run_times": {"this_property": ["Our DFT code, r²SCAN single point (8 atoms, 60 k-points): 5 s on 4 vCPUs (AMD EPYC 9R45).", "Our DFT code, HSE06 single point with band energies (8 atoms, 5×5×5 k-mesh, bands at 4 k-points): 97 s on 16 vCPUs (AMD EPYC).", "Our DFT code, r²SCAN single point with band energies (8 atoms, 128 k-points, bands at 4 k-points): 7 s on 4 vCPUs (AMD EPYC 9R45).", "Our DFT code, r²SCAN DFPT Γ-point phonons, permittivity and Born charges with their ground state (8 atoms, 96 k-points, 384-point k-mesh for the density and further k-points of its own for the field's response): 97 s on 16 vCPUs (AMD EPYC).", "pydefect, finite-size charge corrections, 26 runs: 2 to 3 s each on 4 vCPUs (AMD EPYC), summing to 65 s.", "Its runs, timed or not, include those on the perfect crystal, and the semilocal search for the defect's structures."]}}